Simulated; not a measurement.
{"subject": "Diffusion of one Au adatom on bare InP(110)", "series": ["Adatoms on bare InP(110), in which the adatom changes", "Au adatoms on bare faces of compounds and semiconductors, in which the substrate changes"], "substrate": "The cell has In₃₀P₃₀ and one adatom, in 12.49 × 11.77 Å at 90°, and is 24.3 Å high. The slab was cut from the bulk crystal, with 5 atomic layers and a bare, relaxed back. The lowest 2 are held. Its lattice constants are r²SCAN+rVV10's. The clean slab was relaxed in each semilocal method, also from one random shake, which found nothing lower by over 0.02 eV.", "method": {"r²SCAN+rVV10": "Plane-wave PAW in the DFT code, with a cutoff of 450 eV (the middle of a smooth one), 2 × 2 k-points shifted off Γ, Gaussian smearing of 0.01 eV extrapolated to zero, and a dipole correction. Spin is collinear, with a free moment. Each site and saddle is converged to 0.03 eV/Å on DFT's own forces, and each saddle's DFT curvature along its path is negative or nearly zero, unless a doubt says otherwise. Forces had an SCF tolerance of 1e-6 eV an atom, which is looser than the default. Each energy had the default, and the program's search for lower electronic states.", "rev-vdW-DF2": "Converged in the same way in the same cell, with a cutoff of 420 eV. Its points began at r²SCAN+rVV10's, and it had no search of its own for other sites or paths.", "PBEsol": "Converged in the same way in the same cell, with a cutoff of 420 eV. Its points began at r²SCAN+rVV10's, and it had no search of its own for other sites or paths.", "HSE06+D3(BJ)": "Single points on r²SCAN+rVV10's structures, at 420 eV, with the search for lower electronic states. D3 has its published weights, under which its coefficients can jump along a path, so the barriers are HSE06's without it. Only each route's highest saddle was repeated.", "search": "The learned potential PET-MAD-S v1.6.0, corrected to this case's 45 r²SCAN+rVV10 points, proposed the structures. From 17 unlike places it found 2 sites and traced 4 paths between sites. Exchange with the surface's atoms isn't covered. Every energy here is DFT's, but which sites a saddle joins, and the stability of each point in other directions, rest on that corrected potential. Routes that stop at a minimum beneath the surface weren't sought.", "left_out": "The energies have no zero-point or thermal part, and no spin–orbit coupling. The cell is neutral, and the surface has no defects but those named."}, "known_errors": ["Against 87 measured barriers on flat faces, mostly of metals, r²SCAN+rVV10's median error is 26% (0.08 eV), more often too high than too low, which misses our mark of 20%. Between cases that share an adatom or a substrate and differ by over 0.1 eV, it has the right order in 169 of 186 pairs, with a mean error of 47% of the mean difference. The measurements have errors too, and those of different laboratories sometimes differ severalfold. Only 9 of them aren't on metals (Ge(001), Si(001), TiO2(110), graphene), and there the median error is 31% (0.09 eV), or 26% in PBEsol.", "Against 26 measured adsorption energies of metal atoms, nearly all on metals, r²SCAN+rVV10's median error is 26% (0.53 eV; always guessing the measured median gives 15%), and it binds too strongly in 21. That misses our mark of 10%.", "A harder search from other starts, begun on another potential, was made for 19 random cases of this sort (4 slower ones, on the less symmetric faces above all, had not ended, and may do worse). It changed 1 of 18 barriers by over 0.03 eV (+0.12 eV), and 3 more had a value in only one of the searches. Rearranged structures are only met by chance, and it met one over 0.1 eV below the usual search's lowest in 4 of those cases. In one its lowest site was 0.1 eV (3%) lower.", "Thicker or wider slabs of this sort weren't tried with an adatom."], "meanings": "An adsorption energy is from the clean slab and the free atom, and is negative where the atom binds. A barrier for hopping is the highest saddle on the lowest route that was found from the adatom's lowest site to a copy of it, less that site's energy. A structure counts as rearranged, and not as a site, if an atom of the slab has left its place, or if the adatom lies over 2 Å below where it would touch the slab from above (by covalent radii).", "doubts": ["Some of these results are doubtful; see the notes after them."], "energies_eV": {"barrier for hopping, in the easiest direction": {"r²SCAN+rVV10": 0.194, "rev-vdW-DF2": 0.118, "PBEsol": 0.078, "HSE06": 0.21}, "barrier for hopping, in any other direction": {"r²SCAN+rVV10": 0.954, "rev-vdW-DF2": 0.87, "PBEsol": 0.831, "HSE06": 0.792}, "adsorption energy": {"r²SCAN+rVV10": -2.616, "rev-vdW-DF2": -2.367, "PBEsol": -2.597, "HSE06+D3(BJ)": -2.362}}, "agreement_between_methods": ["The barrier for hopping spans 0.132 eV among these 4 methods, or 88% of their mean size.", "The adsorption energy spans 0.254 eV among these 4 methods, or 10% of their mean size.", "They agree on the sign of each energy that more than one of them gives."], "rates_per_second": {"about": "At 25, 100, 250 and 400 °C, for crossing one copy of that saddle from the site that its barrier counts from, by transition-state theory with no tunnelling or recrossing. Every method takes r²SCAN+rVV10's prefactors, which treat the adatom alone, on a held slab, as a quantum harmonic oscillator. The prefactors haven't been checked against measurements, and an error of 0.1 eV in a barrier changes a rate 49-fold at 25 °C and 5.6-fold at 400 °C.", "hopping, in the easiest direction": {"prefactor": "1.3e12, 1.3e12, 1.3e12, 1.3e12 (from vibrations of 0.9, 1.7 and 3.1 THz at the site, and 1.6 and 2.3 THz across the saddle)", "note": "The barrier is under 3 kT from 100 °C in PBEsol, and from 250 °C in rev-vdW-DF2. The motion is then no longer by separate hops, and the rate is only a scale.", "r²SCAN+rVV10": "6.8e8, 3.1e9, 1.7e10, 4.5e10", "rev-vdW-DF2": "1.3e10, 3.3e10, 9.4e10, 1.7e11", "PBEsol": "6.2e10, 1.1e11, 2.3e11, 3.3e11", "HSE06": "3.6e8, 1.9e9, 1.2e10, 3.4e10", "fastest_over_slowest": "1.7e2, 61, 19, 9.7"}, "hopping, in any other direction": {"prefactor": "1.9e12, 1.9e12, 1.9e12, 1.9e12 (from vibrations of 0.9, 1.7 and 3.1 THz at the site, and 0.8 and 3.3 THz across the saddle)", "r²SCAN+rVV10": "1.4e-4, 2.5e-1, 1.2e3, 1.4e5", "rev-vdW-DF2": "3.7e-3, 3.4e0, 7.9e3, 5.8e5", "PBEsol": "1.7e-2, 1.1e1, 1.9e4, 1.1e6", "HSE06": "7.8e-2, 3.8e1, 4.5e4, 2.2e6", "fastest_over_slowest": "5.5e2, 1.5e2, 36, 16"}}, "routes_in_r²SCAN+rVV10": {"barrier for hopping, in the easiest direction": "The route runs along the [1-10] chains. On the corrected potential the route has 2 moves, of 1.5 and 2.7 Å, and advances by (4.2, 0.0) Å.", "barrier for hopping, in any other direction": "The route runs across the [1-10] chains. On the corrected potential the route has 2 moves, of 1.8 and 4.4 Å, and advances by (0.0, 5.9) Å."}, "sites_and_saddles_in_r²SCAN+rVV10": {"lowest site": {"nearest_neighbours_A": "1 P at 2.36, 1 In at 2.77, 1 In at 3.18", "height_over_the_clean_slab's_outermost_atom_A": 0.65, "most_displaced_atom_of_the_slab": "In, by 0.47 Å", "adatom's_Bader_charge_e": -0.31, "adatom's_Hirshfeld_moment_muB": 0.29, "cell's_moment_muB": 1.0, "highest_filled_and_lowest_empty_level_at_the_sampled_k_points_from_the_vacuum_eV": {"r²SCAN+rVV10": [-5.25, -4.65], "HSE06+D3(BJ)": [-5.32, -4.41]}, "atoms_around_the_adatom_A": "Au 0.00 0.00 0.00; P 0.67 -2.12 -0.78; In -1.24 2.28 -0.97; In 0.69 -0.74 -3.01; P -1.37 0.73 -3.03; In -1.49 -3.33 -1.31; P 0.77 3.83 -0.60; In 2.82 2.57 -1.25; P -3.47 -1.99 -0.64; P 2.81 0.70 -2.96"}, "saddle of the hop in the easiest direction": {"energy_over_the_lowest_site_eV": 0.194, "nearest_neighbours_A": "1 P at 2.56, 1 P at 2.66, 1 In at 2.77, 1 P at 3.25, 1 In at 3.31", "height_over_the_clean_slab's_outermost_atom_A": 0.62, "most_displaced_atom_of_the_slab": "In, by 0.50 Å", "adatom's_Bader_charge_e": -0.24, "adatom's_Hirshfeld_moment_muB": 0.28, "cell's_moment_muB": 1.0, "highest_filled_and_lowest_empty_level_at_the_sampled_k_points_from_the_vacuum_eV": {"r²SCAN+rVV10": [-5.08, -4.66], "HSE06+D3(BJ)": [-5.13, -4.43]}, "adatom's_rough_share_of_the_motion_along_the_path": 0.88, "atoms_around_the_adatom_A": "Au 0.00 0.00 0.00; P 1.88 -1.61 -0.68; P -2.03 -1.59 -0.66; In -0.07 2.61 -0.94; P -0.08 1.13 -3.05; In -0.09 -3.02 -1.35; In 1.97 -0.36 -2.96; In -2.12 -0.36 -2.95"}, "saddle of the hop in another direction": {"energy_over_the_lowest_site_eV": 0.954, "nearest_neighbours_A": "1 P at 2.32, 1 In at 2.96", "height_over_the_clean_slab's_outermost_atom_A": 1.76, "most_displaced_atom_of_the_slab": "P, by 0.17 Å", "adatom's_Bader_charge_e": -0.31, "adatom's_Hirshfeld_moment_muB": 0.51, "cell's_moment_muB": 1.0, "highest_filled_and_lowest_empty_level_at_the_sampled_k_points_from_the_vacuum_eV": {"r²SCAN+rVV10": [-4.7, -4.05], "HSE06+D3(BJ)": [-4.6, -3.81]}, "adatom's_rough_share_of_the_motion_along_the_path": 0.95, "atoms_around_the_adatom_A": "Au 0.00 0.00 0.00; P -1.28 -0.38 -1.90; In 0.91 -1.57 -2.34; P 2.95 -0.26 -1.74; In -1.26 1.04 -4.04; In -3.44 -1.55 -2.45"}}, "clean_surface": {"band_edges_on_a_Γ_centred_2x2_mesh_from_the_vacuum_eV": {"r²SCAN+rVV10": [-5.41, -4.07], "HSE06+D3(BJ)": [-5.6, -3.91]}, "the_same_at_the_k_points_of_the_adatom's_runs,_which_can_miss_the_edges": {"r²SCAN+rVV10": [-5.66, -3.79], "HSE06+D3(BJ)": [-5.86, -3.61]}}, "free_atom": {"moment_muB": {"r²SCAN+rVV10": 1.0, "rev-vdW-DF2": 1.0, "PBEsol": 1.0, "HSE06+D3(BJ)": 1.0}}, "notes_on_the_results": {"doubts": ["For the lowest site, the program warned in PBEsol that it couldn't confirm the electronic state as the lowest."]}, "run_times": ["r²SCAN+rVV10 relaxation of a clean slab (60 atoms): 77 s on 16 vCPUs (AMD EPYC).", "search for sites and paths on the learned potential PET-MAD-S v1.6.0 (61 atoms): 156 s on 8 vCPUs (Intel Xeon).", "r²SCAN+rVV10 single points that steer the search in the DFT code, 11 runs (61 atoms): 34 to 151 s each on 16 vCPUs (AMD EPYC, Intel Xeon).", "search for sites and paths on the learned potential PET-MAD-S v1.6.0, corrected to the DFT points so far, 4 runs (61 atoms): 114 to 363 s each on 8 vCPUs (AMD EPYC, Intel Xeon).", "r²SCAN+rVV10 points that settle a minimum, and its search for lower states, in the DFT code (61 atoms): 407 s on 16 vCPUs (AMD EPYC).", "r²SCAN+rVV10 points that settle a saddle, and its search for lower states, in the DFT code, 3 runs (61 atoms): 490 to 1,042 s each on 16 vCPUs (AMD EPYC, Intel Xeon).", "r²SCAN+rVV10 single point of a clean slab, with the search for lower states, in the DFT code (60 atoms): 274 s on 16 vCPUs (Intel Xeon).", "r²SCAN+rVV10 states of a free atom in the DFT code (1 atoms): 21 s on 8 vCPUs (AMD EPYC).", "r²SCAN+rVV10 single point of a clean slab, for its band edges, in the DFT code (60 atoms): 9 s on one H200.", "r²SCAN+rVV10 single points for the adatom's vibrations in the DFT code, 3 runs (61 atoms): 198 to 295 s each on 16 vCPUs (AMD EPYC, Intel Xeon).", "rev-vdW-DF2 relaxation of a clean slab, 2 runs (60 atoms): 17 to 62 s each on 16 vCPUs (AMD EPYC).", "rev-vdW-DF2 single point of a clean slab, with the search for lower states, in the DFT code (60 atoms): 73 s on 16 vCPUs (AMD EPYC).", "rev-vdW-DF2 states of a free atom in the DFT code (1 atoms): 17 s on 8 vCPUs (AMD EPYC).", "rev-vdW-DF2 points that settle a minimum, and its search for lower states, in the DFT code (61 atoms): 258 s on 16 vCPUs (AMD EPYC).", "rev-vdW-DF2 points that settle a saddle, and its search for lower states, in the DFT code, 3 runs (61 atoms): 166 to 273 s each on 16 vCPUs (AMD EPYC).", "PBEsol relaxation of a clean slab, 2 runs (60 atoms): 11 to 44 s each on 16 vCPUs (AMD EPYC).", "PBEsol single point of a clean slab, with the search for lower states, in the DFT code (60 atoms): 38 s on 16 vCPUs (AMD EPYC).", "PBEsol states of a free atom in the DFT code (1 atoms): 10 s on 8 vCPUs (AMD EPYC).", "PBEsol points that settle a minimum, and its search for lower states, in the DFT code (61 atoms): 208 s on 16 vCPUs (Intel Xeon).", "PBEsol points that settle a saddle, and its search for lower states, in the DFT code, 3 runs (61 atoms): 248 to 500 s each on 16 vCPUs (Intel Xeon).", "HSE06+D3(BJ) single point of a clean slab, with the search for lower states, in the DFT code (60 atoms): 29 s on one H200.", "HSE06+D3(BJ) states of a free atom in the DFT code (1 atoms): 19 s on 8 vCPUs (AMD EPYC).", "HSE06+D3(BJ) single point of a clean slab, for its band edges, in the DFT code (60 atoms): 9 s on one H200.", "HSE06+D3(BJ) single points, with the search for lower states, in the DFT code (61 atoms): 97 s on one H100."]}